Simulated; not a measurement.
{"formula": "Rh3Se8", "space_group": "R-3", "property": "optical response and colour of a metal", "method": {"name": "r²SCAN", "program": "dft", "known_error": "In our tests on 21 metals, its reflectance near 633 nm missed the measured one by 4 percentage points in the median, but by 19 to 28 in copper, TiN and AuAl₂, and in an earlier test by 38 in VN."}, "notes": ["The spectrum is that of independent particles, without local fields or spin–orbit coupling. The free electrons' damping isn't calculated, but taken as 0.1 eV. The transitions between bands are smeared by 0.1 eV, and their lifetimes, which would smooth peaks and dips, are left out.", "A reflectance is a flat surface's at normal incidence, and the colour is that of its mirror reflection in daylight. They and ε are means over polarisations. The film is free-standing and has that mean ε, and the sunlight is AM1.5G. The sphere is far smaller than the wavelength, and a value for a range is a mean over photon energy.", "The lowest plasmon is taken as the first energy at which ε₁ rises through zero with an ε₂ under 2, or under 5 if that zero is sharp. The strongest peak of energy loss can lie far higher. Over 8 eV ε₁ often grazes zero, so the plasmon can be many eV wide, and another zero could have counted. Its energy hasn't been tested against measurement."], "values": {"unscreened_plasma_energy_of_free_electrons_eV": 2.36, "least_unscreened_plasma_energy_over_polarisations_eV": 1.07, "polarisation_of_plasmon_and_onset": "across c", "lowest_plasmon_eV": 21.64, "interband_onset_eV": null, "reflectance_percent": {"450 nm": 46, "550 nm": 49, "633 nm": 45, "650 nm": 45}, "permittivity_at_633_nm": {"ε1": 15, "ε2": 17}, "interband_ε2": {"0.5 eV": 6.9, "0.75 eV": 2.9, "1 eV": 4.8, "1.25 eV": 7.1, "1.5 eV": 12, "2 eV": 17, "3 eV": 17, "5 eV": 8.0}, "colour_CIELAB": {"L*": 74, "a*": -4, "b*": 1, "C*": 4}, "sunlight_absorbed_by_an_opaque_piece_percent": 56, "daylight_through_a_10_nm_film_percent": 22, "width_of_hyperbolic_range_eV": 0.23, "absorption_of_a_small_sphere_in_water_um2_per_um3": {"400 to 700 nm": 9.3, "700 to 1350 nm": 2.6}, "mean_interband_ε2_from_800_to_2500_nm": 6.3}, "structure": {"cell": {"a": 8.569, "c": 10.288}, "sites": [["Rh", "9d", 0.5, 0, 0.5], ["Se", "6c", 0, 0, 0.1204], ["Se", "18f", 0.0142, 0.2588, 0.373]], "relaxed_in": "r²SCAN", "starting_structure": "a measured one from the Crystallography Open Database"}, "ground_state": {"method": "r²SCAN", "program": "dft", "energy_above_hull_meV_per_atom": 0, "magnetic_order": "none"}, "notes_on_the_results": {"notes": ["The free electrons' plasma energy is 2.36 eV (2.8 across c and 1.1 along c). The plasmon is given for light polarised across c, where the crystal conducts best. That polarisation's ε₁ first rises through zero at 0.67 eV, but with an ε₂ of 5.9 that is too damped to count as a plasmon. The lowest zero that is sharp, or has little loss, is the plasmon at 21.64 eV. By axis, the lowest plasmons are: none under 8 eV (a zero at 0.67 eV is too damped) across c and 6.34 eV (a zero at 0.18 eV is too damped) along c.", "Up to 8 eV, the mean ε₂ of the transitions between bands has local peaks of 8.1 at 0.4 eV and 21 at 2.3 eV. For light polarised across c, the ε₂ of the transitions between bands is already over 1 at 0.3 eV, the lowest energy that is looked at, so no onset is given. A clear window, in which it stays under 1 just above the plasmon, is looked for only where the plasmon lies under 5 eV.", "At 633 nm, by axis, ε is 13 + 12i across c and 19 + 27i along c. Depending on the polarisation, it reflects 41% across c and 54% along c, a contrast of 13 points.", "Between 0.5 and 5 eV, a small sphere of it in water absorbs with its most prominent peak at 0.64 eV, where its cross-section for each volume is 6.9 μm² per μm³ and ε is −1.8 + 6.4i for the polarisation that absorbs most. By 5 eV that cross-section has risen further, to 68. The sphere's plasmon needs ε₁ near −3.5 and a small ε₂.", "From 0.3 eV, the lowest energy that is looked at, to 0.53 eV the crystal is hyperbolic: ε₁ is negative for one polarisation and positive for another, and in both larger in size than ε₂. The loss matters least at 0.30 eV, where ε is −54 + 32i across c and 18 + 8.1i along c. Its upper end is set by the negative ε₁, and just beyond it ε is −9.5 + 9.9i across c."]}, "run_times": {"this_property": ["r²SCAN single point with independent-particle optics (11 atoms, 250 k-points, 78 empty bands): 36 min on 16 vCPUs (AMD EPYC)."]}}